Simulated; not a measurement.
{"formula": "AlAsO4", "space_group": "I-4", "property": "refractive index and optical absorption", "method": {"name": "r²SCAN by independent particles, moved to HSE06's gap, without excitons, local fields, phonons or spin–orbit coupling", "program": "dft", "known_error": "In our tests on 54 crystals with direct gaps over 1.2 eV, it missed the refractive index measured below the gap by 3% on average, while Abbe numbers were about a quarter too high, and absorption near the edge was often only half the measured."}, "notes": ["The onsets share the error of HSE06's gap. In our tests on 19 crystals other than halides to which it gave over 6 eV, HSE06 missed the measured gap, mostly an edge of absorption, by 0.65 eV on average, and was usually too narrow.", "The remaining notes are on the crystal's structure and ground state.", "A real form can lie above another if it is made at high pressure or temperature. DFT can also misrank two forms, as r²SCAN puts rutile above anatase, and hcp Co above bcc.", "The gap in r²SCAN is typically 20 to 30% too narrow, by our tests."], "caution": "The crystal's structure or ground state is in some doubt; see the notes after the results.", "values": {"refractive_index_at_long_wavelengths": 1.51, "electronic_permittivity": 2.29, "refractive_index_at_589_nm": 1.53, "refractive_index_at_589_nm_by_polarisation": {"across c": 1.53, "along c": 1.52}, "birefringence_at_long_wavelengths": 0.013, "birefringence_at_589_nm": 0.013, "abbe_number": 64, "onset_of_direct_absorption_at_1_per_μm_eV": 7.33, "onset_above_band_gap_eV": 0.72, "onset_of_direct_absorption_at_10_per_μm_eV": 7.59, "direct_absorption_at_589_nm_per_μm": 0, "efficiency_of_an_ideal_solar_cell_0.5_μm_thick_by_direct_absorption_percent": 0.0}, "measured": ["Measured on AlAsO4 (trigonal, P3121): refractive index 1.596 (at 589.6 nm).", "Measured on AlAsO4 (alarsite, P3121): refractive index 1.596 (at 589 nm, in the basal plane).", "Measured on AlAsO4 (alloy, P42/mnm): refractive index 1.95 (at 589 nm, along c).", "Measured on AlAsO4 (P3121): refractive index 1.591 (at 589 nm, in the basal plane)."], "structure": {"cell": {"a": 5.087, "c": 7.557}, "sites": [["Al", "2a", 0, 0, 0], ["As", "2c", 0, 0.5, 0.25], ["O", "8g", 0.1268, 0.2587, 0.126]], "relaxed_in": "r²SCAN", "starting_structure": "a calculated one from the Materials Project"}, "ground_state": {"method": "r²SCAN", "program": "dft", "energy_above_hull_meV_per_atom": 13, "magnetic_order": "none"}, "notes_on_the_results": {"notes": ["Every transition is moved up by 1.25 eV, which makes the least direct gap 6.61 eV, as in HSE06. That is also its band gap.", "The transition across r²SCAN's least direct gap, at Γ, is weak: its Kane energy 2|p|²/m is 0.15 eV, as a mean over polarisations (0.23 across c and 0.00 along c). That is summed over the 2 transitions within about 0.03 eV of the lowest. The first transition at that point whose mean Kane energy is 1 eV or more lies 0.75 eV higher.", "Direct absorption that is under 1 per μm, but can still matter in a thick piece, begins at the least direct gap of 6.61 eV.", "Some polarisation reaches 1 per μm at 7.29 eV, and at 7.40 eV all of them do, a spread of 0.10 eV. By axis, it is first reached at 7.40 eV across c and 7.29 eV along c.", "Up to 14 eV, the mean ε₂, smoothed, has 5 peaks, of which the lowest in energy and the most prominent are 2.0 at 8.7 eV, 3.0 at 11.2 eV, 2.9 at 11.7 eV and 3.7 at 12.9 eV.", "The remaining notes are on the crystal's structure and ground state.", "The crystal lies 13 meV per atom above another structure of this formula, a measured one (COD 9008401) in space group P3_221."]}, "run_times": {"this_property": ["HSE06 single point (6 atoms, 4×4×4 k-mesh): 6 s on 16 vCPUs (AMD EPYC).", "r²SCAN single point with independent-particle optics, 2 runs (6 atoms, 6×6×6 k-mesh): 7 s (1 k-point for the optics, 13 empty bands) and 30 s (21 empty bands) on 4 vCPUs (Intel Xeon).", "Together these used 4.1 vCPU-minutes."]}}